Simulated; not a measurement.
{"formula": "NaSrYCl6", "space_group": "P-31c", "property": "effective masses", "method": {"name": "r²SCAN+rVV10 without spin–orbit coupling or phonons, as the bare bands' conductivity masses, averaged over each edge's carriers at 300 K", "program": "The DFT code and BoltzTraP2 26.3.1", "known_error": "In our tests against HSE06 with spin–orbit coupling, r²SCAN's mean masses were 8% off for the electrons of 12 semiconductors and 13% off for the holes of nine, which were mostly too light."}, "notes": ["A carrier's mass is the harmonic mean over directions.", "The distance to the next band is the least at one k-point, among the states within 0.1 eV of the edge.", "The remaining notes are on the crystal's structure and ground state.", "The gap of a halide in r²SCAN+rVV10 is typically 25 to 35% too narrow, by our tests."], "structure": {"cell": {"a": 7.099, "c": 11.734}, "sites": [["Na", "2b", 0, 0, 0], ["Sr", "2c", "1/3", "2/3", 0.25], ["Y", "2d", "2/3", "1/3", 0.25], ["Cl", "12i", 0.0263, 0.3561, 0.6245]], "relaxed_in": "r²SCAN+rVV10", "starting_structure": "a calculated one from the Alexandria database"}, "values": {"electron_mass_mₑ": 2.1, "electron_masses_by_direction_mₑ": {"in the ab plane": 1.7, "along c": 4.4}, "electron_density_of_states_mass_mₑ": 4.7, "effective_density_of_conduction_states_at_300_K_per_cm3": 2.6e+20, "conduction_bottom_at": "M", "distance_to_the_next_conduction_band_eV": 0.0, "hole_mass_mₑ": 2.6, "hole_masses_by_direction_mₑ": {"in the ab plane": 6.5, "along c": 1.2}, "hole_density_of_states_mass_mₑ": 3.1, "effective_density_of_valence_states_at_300_K_per_cm3": 1.4e+20, "valence_top_at": "Γ", "distance_to_the_next_valence_band_eV": 0.01}, "ground_state": {"method": "r²SCAN+rVV10", "program": "dft", "energy_above_hull_meV_per_atom": 37, "magnetic_order": "none"}, "run_times": {"this_property": ["r²SCAN+rVV10 single point with band energies, 5 runs (18 atoms, 32 k-points): from 9 s (bands at 147 k-points) to 80 s (bands at 320 k-points) on 16 vCPUs, summing to 2.4 min.", "BoltzTraP2, band interpolation and Boltzmann transport (18 atoms, 12 bands, 383 irreducible k-points): 4 s on 4 vCPUs (AMD EPYC).", "Together these used 39 vCPU-minutes."]}}